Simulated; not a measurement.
{"formula": "YMg11Ag", "space_group": "C2/m", "property": "orbital make-up of the electronic states", "method": {"name": "r²SCAN, with Löwdin's projections of the states", "program": "our DFT code", "known_error": "In our tests on 61 crystals, our DFT code and VASP agreed within 0.05 eV on a centre and 1 point on a share nine times in ten, but another choice of orbitals often changes a share by 10 to 60% of itself, and typically moves a centre by 0.1 eV, or by 0.3 for an early metal's d and 0.7 for a metal's p."}, "notes": ["Our DFT code projects the states on free atoms' orbitals, made orthogonal by Löwdin's method, and our own script averages over energy, so counts and shares are approximate.", "A shell's centre is the mean energy of the middle 80% of its filled states, over all its element's atoms, and its marks are the means around their 10% and 90% points. Its count includes its share of the bonds, so a formally empty shell has one too.", "Energies are from the Fermi level, and states are counted down to −12 eV, or −17 for Y 4d. A shell may have gaps between its marks, so its centre is a mean and needn't be a level. Weight in a distant band can pull a mark far out, and the centre too.", "Densities of states are of both spins, and are converged to about 5%, except beside narrow peaks and in dips. Those at the Fermi level are averaged over about 0.1 eV, so beside a steep edge they take in its tail.", "The d shell of Y is wide enough to take in part of the neighbours' states, so its weight in the filled states and at the Fermi level can be too high."], "caution": "Some of these results are doubtful; see the notes after them.", "structure": {"cell": {"a": 5.74, "b": 14.378, "c": 7.652, "beta": 111.11}, "sites": [["Y", "2a", 0, 0, 0], ["Mg", "2c", 0, 0, 0.5], ["Mg", "4e", 0.25, 0.25, 0], ["Mg", "8j", 0.0995, 0.3964, 0.2151], ["Mg", "8j", 0.1815, 0.1719, 0.3555], ["Ag", "2d", 0, 0.5, 0.5]], "relaxed_in": "r²SCAN", "starting_structure": "a calculated one from the Alexandria database"}, "values": {"filled_shells": {"Y 4d": {"electrons_per_atom": 2.7, "centre_eV": -1.1, "lower_mark_eV": -3.4, "upper_mark_eV": -0.2}, "Ag 4d": {"electrons_per_atom": 9.9, "centre_eV": -5.31, "lower_mark_eV": -5.5, "upper_mark_eV": -4.9}}, "states_at_the_fermi_level_per_eV_per_atom": 0.36, "mean_states_per_eV_per_atom_in_ranges_from_the_fermi_level": {"−1.5 to 0 eV": 0.46, "−0.3 to 0 eV": 0.48, "0 to 0.3 eV": 0.35, "0 to 1.5 eV": 0.39}, "shares_at_the_fermi_level_percent": {"Y 4d": 29, "Ag 4d": 1, "the rest": 70}, "states_at_the_fermi_level_per_eV_per_atom_of_its_element": {"Y 4d": 1.36, "Ag 4d": 0.024}}, "ground_state": {"method": "r²SCAN", "program": "our DFT code", "energy_above_hull_meV_per_atom": 4, "magnetic_order": "none"}, "notes_on_the_results": {"notes": ["Within 1.5 eV of the Fermi level the density of states, per eV and atom and averaged over about 0.1 eV, is highest (0.64) at the upper end of that range. Within 1.5 eV of the Fermi level it is lowest (0.31) at +0.90 eV.", "The rest of the states lies in shells that aren't named, such as most elements' outer s, or in no orbital, as between the atoms. At the Fermi level it is so large that the named shells are a poor description. Most metals' empty p shells aren't projected on, so their neighbours' counts and shares take in part of that weight."]}, "run_times": {"this_property": ["Our DFT code, r²SCAN single point with density of states (13 atoms, 245 k-points, 1,521-point k-mesh for the density of states): 51 s on 16 vCPUs (AMD EPYC)."]}}